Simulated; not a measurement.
{"formula": "Na3Cr3TiO8", "space_group": "R-3m", "property": "refractive index and optical absorption", "method": {"name": "r²SCAN+U by independent particles, moved to HSE06's gap, without excitons, local fields, phonons or spin–orbit coupling", "program": "dft", "known_error": "We have no test on magnets, and in our tests on 54 other crystals with direct gaps over 1.2 eV, it missed the refractive index measured below the gap by 3% on average."}, "notes": ["In a magnet one shift for all transitions is crude, and those within an ion's own shell, which colour many such crystals, are missing. Its magnetic order, with its orbitals, has less symmetry than the given structure, and so adds to any difference between polarisations. Domains, or warmth, would average that part out.", "The onsets share the error of HSE06's gap. In our tests on 44 magnetic insulators of 3d metals, HSE06 missed the measured gap, mostly an edge of absorption, by 0.7 eV on average, and was usually too wide.", "The remaining notes are on the crystal's structure and ground state.", "In our tests on oxides, the gap in r²SCAN with a U missed measured ones by 0.5 eV on average, and was about as often too wide as too narrow.", "r²SCAN+U can choose the wrong magnetic order, or give one to a crystal that really has none."], "caution": "Some of these results are doubtful; see the notes after them.", "values": {"refractive_index_at_long_wavelengths": 1.97, "electronic_permittivity": 3.87, "refractive_index_at_589_nm": 2.01, "refractive_index_at_589_nm_by_polarisation": {"across c": 2.08, "along c": 1.87}, "birefringence_at_long_wavelengths": 0.195, "birefringence_at_589_nm": 0.218, "abbe_number": 29, "onset_of_direct_absorption_at_1_per_μm_eV": 4.26, "onset_above_band_gap_eV": 0.22, "onset_of_direct_absorption_at_10_per_μm_eV": 4.6, "direct_absorption_at_589_nm_per_μm": 0, "efficiency_of_an_ideal_solar_cell_0.5_μm_thick_by_direct_absorption_percent": 0.0}, "structure": {"cell": {"a": 5.914, "c": 16.247}, "sites": [["Na", "9d", 0.5, 0, 0.5], ["Cr", "9e", 0.5, 0, 0], ["Ti", "3a", 0, 0, 0], ["O", "6c", 0, 0, 0.2682], ["O", "18h", 0.1629, 0.8371, 0.0639]], "relaxed_in": "r²SCAN+U (U = 1 eV on Cr and 1.4 eV on Ti)", "starting_structure": "a calculated one, made by putting other elements into a structure from the Materials Project or the Crystallography Open Database and relaxing it with the learned potential PET-OMat"}, "ground_state": {"method": "r²SCAN+U", "program": "dft", "energy_above_hull_meV_per_atom": 12, "magnetic_order": "antiferromagnetic"}, "notes_on_the_results": {"notes": ["Every transition is moved up by 1.38 eV, which makes the least direct gap 4.15 eV, as in HSE06. The band gap in HSE06 is 4.04 eV, and without phonons nothing is absorbed between the two.", "The transition across r²SCAN+U's least direct gap is weak: its Kane energy 2|p|²/m is 0.03 eV, as a mean over polarisations (0.04 across c and 0.01 along c). That is summed over the 2 transitions within about 0.03 eV of the lowest. The first transition at that point whose mean Kane energy is 1 eV or more lies 2.33 eV higher.", "Some polarisation reaches 1 per μm at 4.21 eV, and at 4.48 eV all of them do, a spread of 0.26 eV. By axis, it is first reached at 4.23 eV across c and 4.45 eV along c.", "Up to 11 eV, the mean ε₂, smoothed by 0.1 eV, has peaks of 1.2 at 4.7 eV, 5.1 at 6.8 eV and 6.0 at 8.9 eV.", "The order of its spins splits polarisations that the given structure makes alike, so the spread of the onsets is unsure, and the birefringence may owe something to that order.", "The remaining notes are on the crystal's structure and ground state.", "In its magnetic order, a distortion shifts atoms by up to 0.02 Å, which is averaged out in the structure that is given."]}, "run_times": {"this_property": ["HSE06 single point with band energies (30 atoms, 24 k-points, bands at 6 k-points, spin-polarised): 74 s on 16 vCPUs (AMD EPYC).", "r²SCAN+U single point with independent-particle optics (30 atoms, 160 k-points, 246 bands, k·p interpolation between the k-points, spin-polarised): 4.2 min on 16 vCPUs (Intel Xeon).", "r²SCAN+U single point with independent-particle optics (30 atoms, 160 k-points, 1 k-point for the optics, 84 empty bands, spin-polarised): 3.3 min on 16 vCPUs (Intel Xeon).", "Together these used 2.3 vCPU-hours."]}}